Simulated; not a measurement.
{"film": "W", "face": "W(110)", "precursor": "WF6", "co_reactants": ["NH3"], "about": "A calculated cycle of thermal atomic layer deposition (ALD), in growth on one face of the film itself, so it says nothing of nucleation on another material. Its values are calculated, and use a measurement only where they say so. The precursor and the process may never have been tried, and volatility wasn't calculated. * marks an adsorbed species, (g) a gas and (s) a solid. Formulas show which atoms are joined, and no multiple bonds.", "caveat": "In rev-vdW-DF2's tests of this slab with Cl, CO and an adatom, a finer k-mesh than the energies' moved an energy of adsorption by up to 0.04 eV (2.1%), a wider cell (where the site was the same) by 0.010 eV (0.5%), and more held layers by 0.02 eV (0.8%), where the percentages are of those energies' mean size.", "series": ["Thermal ALD on W(110) with NH3, in which the metal's precursor changes", "Thermal ALD on W(110) from WF6, in which the co-reactant changes", "Thermal ALD from WF6 and NH3, in which the film or its face changes"], "conditions": "WF6 at 10 Pa for 2 s, then NH3 at 100 Pa for 10 s, each followed by 5 s in vacuum.", "method": {"slab": "The slab was cut from the crystal at rev-vdW-DF2's lattice (a = 3.172 Å), and is 6.7 Å thick, with its lowest 50% of atoms held.", "dft": "Plane-wave PAW DFT in our DFT code. Each adsorbed fragment and each step was calculated alone on a slab about 11 to 14 Å wide. Learned potentials proposed poses and paths, and rev-vdW-DF2 gave the structures and the adsorbates' harmonic vibrations. r²SCAN+rVV10, optB88-vdW and RPBE are single points on those. optB88-vdW is close kin to rev-vdW-DF2, so their agreement shows little. RPBE has no dispersion, and can leave a molecule unbound on those structures, which acts as a false barrier to its landing, so its kinetics means little for bulky precursors.", "network": "The steps were listed by rule: the loss of each ligand, the scissions of small fragments, chosen transfers of H and of ligands, and the ways to volatile products. A step outside that list may be faster. A metal complex or silane that any of our cycles doses is taken only in the pose in which it lands, even where a step makes it on the face. Some have a form that is lower by 0.2 to about 2 eV, so such a step can be far too slow.", "rates": "Harmonic transition-state theory, on the adsorbates' own modes less a saddle's lowest, with those under 50 cm⁻¹ raised to that, and ideal gases with their full entropy. There's no tunnelling, and equivalent paths count once. Diffusion and a molecule's landing in its adsorbed state are assumed to have no barrier. An atom joins or leaves a solid, with no barrier, as a bare adatom. On a flat face a lone one usually lies well above the solid, so the last ligand may leave more easily at a real step or island. A metal atom can also do so with one of the face's O, as at a kink, and in a further run with one halogen. Either can give etching, which may or may not be real. Where DFT's layers of a compound film's own elements, or of Al or Zn, gather into islands, atoms also pass straight between those and the solids, which can speed etching as well as growth, though a step's values are a lone adatom's. Other atoms first have to leave theirs.", "simulation": "Our own mean-field rate equations, with 15 sites a nm² and nothing fitted to measurements, ran from the clean face for up to 100 cycles. Residues can go on building up for thousands, so even a growth that isn't marked as still changing may later fall, or stop. By-products never return, one with a metal, Si or B but no C or H leaves no faster than its vapour pressure in that functional allows (where it isn't also a reactant, and the calculated solids and 100 Pa of O2 can make it up; RPBE's is often many powers of ten above the others', and can give false etching), and the face keeps its structure. In a cycle, residues stay on top and block the face, and a solid that their chemical potentials favour is only noted. The precursor was also run by itself, on the steps that all its cycles on this face share, and once more with its metal's carbides, nitrides, oxides and phosphides free to grow and one atomic layer of the film within reach. Any carbon of its own can also become graphite, with no barrier, in a third such run, and in no other. In those three its own O, and its N except on a nitride, are crowded as its other fragments are. No other solid has a surface of its own, so the model can miss the growth of an oxide that ends a real window. The cycles ended sooner only where they repeated exactly, or were very slow to integrate. Any others are marked as still changing if their deposit varied by over 5% plus 0.005 atoms a nm² in the last 30, unless they swing. A swing's mean can depend on the time steps. Bare foreign adatoms that are under 1e-20 a site name no solid, unless the face also holds islands of them, or bare carbon chains.", "crowding": "A fragment's binding weakens as in DFT's layers of it, or of one with the same two or more atoms other than H, and steeply beyond the densest, which a small cell can make too sharp for a large ligand. Any other, and NH3, is raised by the layer's spreading pressure times its van der Waals footprint, and if it's volatile by at most its binding. Any attraction in DFT's layers is left out, unless single atoms gather into islands. A gas with a calculated vapour pressure counts as volatile above 1e-4 Pa, a sharp switch that can itself start or stop the growth. Only this cycle's own layers lend their curves, so another cycle on this face may crowd the same fragment differently. A molecule that may lie on top of the layer takes almost no room, so one that evaporates slowly can pile up past a layer. A metal complex's saddle is raised as its reactants are, and any other by the mean of its two sides. There are no hydrogen bonds between unlike species, so NH3 and H2O are hindered too much. In 5678 of our rev-vdW-DF2 calculations of a fragment or a saddle in a layer of another, made after this rule was chosen, the mean rise was 0.52 eV, and 0.80 eV by this rule, whose mean error was 0.50 eV (77% of the rises' mean size). 40% of those layers were of O, CO, Cl or F, and 75% on pure metals. A full layer can jam, since a step's products need their whole size in it, which can give a false lack of growth. Growth can be very sensitive to those sizes: making one residue 7% smaller cut one cycle's a hundredfold, and giving fragments that differ only in H their own sizes, in place of one, moved some onsets by over 200 K, in several functionals alike. The model also assumes that H crowds only H, that bare metal atoms crowd only each other, that a co-reactant's own O, N, halogen, Si, B, Al or Zn species crowd only each other (but for O beside a halide or oxide precursor), and that all the rest crowd each other. In DFT's layers those groups do crowd each other. The assumption stands in for a real layer's defects and for reactions on top of it, so the groups' amounts can add up to more than a real face holds. One further run has a single group."}, "checks_against_measurements": ["This model missed our pass mark against published processes (70% of each outcome right, and temperatures within 50 K, better than guessing their median and 75% in order). So did an earlier version, whose cases guided its changes. It ran at its own doses, on flat faces, and is fitted to no case, but wasn't built blind to any. Growth counted, self-limited or not, at any temperature that the paper tried, unless one foreign solid stayed favoured. The figures are rev-vdW-DF2's. Its new cases are too few for a pass. Of 6 processes that grew the metal, it grew it in 3, but all of those are just old cases with one more dose. In 6 that grew an oxide or a nitride, it grew no metal, but nothing else either. For 7 precursors, its temperatures of decomposition were a mean 219 K from the published ones (42% of the absolute temperature; +162 K with its sign), or 120 K (23%; +40 K) if their carbon can become graphite, against 85 K for guessing their median. Many of the published ones are only upper bounds, and one is disputed. On the old cases, which are no test of the changes, it grew the metal in 19 of the 24 that did (RPBE in 4, and rev-vdW-DF2 in 2 if every adsorbate crowds every other), and wrongly in 3 of the 11 that didn't. It was off by 78 K (16%; +58 K) in 18 lowest reported temperatures of growth, against 47 K for guessing, and by 267 K (50%; +255 K) in 8 of decomposition, or 126 K (24%; +37 K) with graphite, against 86 K. Temperatures outside 50 to 650 °C count as those ends, and without graphite 9 of the 15 precursors didn't decompose below 650 °C. Most of the processes that grew the metal burn the ligands of Ru, Rh or Ir, and none confirms the model's growth from a chloride, or of a silicide or an aluminide.", "The model also missed our pass mark on published processes for Co, Cu, Ni, Pt, W and four nitrides, with no silicide or aluminide among them. They were listed beforehand, but the model was then changed after runs on closely related cycles, and a few weren't calculated. In rev-vdW-DF2 it grew the metal in 13 of 15 that did (7 if every adsorbate crowds every other, and 4 in RPBE), though two of those were only a Cu precursor's own decomposition. The count stayed at 13 until more of nitrogen's steps were added, which made it 14, but that came after these results had been seen, so the gain is no test. It grew the metal in just 2 of 12 more that had been set aside as poorer tests. It grew a conducting nitride in 2 of 10 that did, and only from 450 °C. Of 28 that gave an oxide, another nitride or nothing, it wrongly grew the conductor in 11 (4 with that crowding), and nothing in 14. With O₂ or O₃ as the only co-reactant, all 12 processes of Co, Cu, Ni and W really gave oxides, but it gave the metal in 7. It was off by a mean 122 K (23% of the absolute temperature; +89 K with its sign) in 11 lowest reported temperatures of growth, most of all on the nitrides, against 79 K for guessing their median. In 11 temperatures of decomposition, many only bounds and none on Cu or Ni, it was off by 264 K (51%; +264 K), or 135 K (26%; +84 K) with graphite, against 66 K. Those figures count as 650 °C the 2 that didn't grow below that, and the 7 that didn't decompose (1 with graphite).", "Against the tabulated enthalpies of 26 whole reactions of 12 precursors (halides, carbonyls and RuO₄), for each molecule of precursor, the mean absolute error was 1.57 eV (47% of the mean size) in rev-vdW-DF2, 1.59 (47%) in r²SCAN+rVV10, 1.94 (57%) in optB88-vdW and 1.76 (52%) in RPBE. Every one was too far uphill in every method, so the methods' spread doesn't show this error. VASP repeated three of them in all but RPBE, and was a further 0.05 to 0.36 eV uphill (2% to 13% of the error). In rev-vdW-DF2, 93 differences between them of over 0.3 eV (5.1 on average) were 15% off, and 95% had the right sign. So rev-vdW-DF2 missed our pass mark (0.5 eV and 15%). For 3 that burn two precursors' ligands, the mean absolute error was 5.53 eV (8.9% of the mean size) in rev-vdW-DF2, 4.46 (7.1%) in r²SCAN+rVV10, 5.67 (9.1%) in optB88-vdW and 4.88 (7.8%) in RPBE. So rev-vdW-DF2 missed our pass mark (the same).", "Against 15 barriers of small molecules on Ru, Rh, Ir and NiAl, derived from measurements (three are those of functionals that match molecular beams, one of them RPBE), the mean absolute error was 0.41 eV (46% of the mean size) in rev-vdW-DF2, 0.50 (55%) in r²SCAN+rVV10, 0.35 (39%) in optB88-vdW and 0.16 (18%) in RPBE. On average rev-vdW-DF2 put the 7 from the gas 0.56 eV (77%) too low, the 5 splittings on the surface 0.29 eV (31%) too low and the 3 recombinations 0.28 eV (22%) too high. In rev-vdW-DF2, 29 differences between them of over 0.2 eV (0.87 on average) were 58% off, and 86% had the right sign. So rev-vdW-DF2 missed our pass mark (0.2 eV and 25%, with differences under 50% off and 85% right in sign). RPBE met it. Trends between faces are barely tested. No measured case had a halogen, a precursor or a large ligand, or was on Mo or a silicide.", "Against 9 binding energies of H, O and small molecules on Ru, Rh and Ir, derived from measurements, the mean absolute error was 0.33 eV (29% of the mean size) in rev-vdW-DF2, 0.49 (43%) in r²SCAN+rVV10, 0.33 (29%) in optB88-vdW and 0.29 (25%) in RPBE. In rev-vdW-DF2, all of them were too strong. RPBE's error is mostly that of NH₃ and two alkanes, which it binds too weakly or not at all. In rev-vdW-DF2, 7 differences between them of over 0.2 eV (0.61 on average) were 25% off, and 100% had the right sign. So rev-vdW-DF2 missed our pass mark (0.2 eV and 25%, with differences under 50% off and 85% right in sign). Trends between faces are barely tested. No measured case had a halogen, a precursor or a large ligand, or was on Mo or a compound."], "this_network": {"fragments": 22, "steps": {"with a saddle": 27, "with an estimated top": 3, "dropped, since a fragment of theirs falls apart by itself": 1}, "layers": 6}, "how_steps_are_given": "Each functional's list is the reaction energy and the barrier (electronic, in eV), and log10 of the rate constant per second at 200, 300 and 400 °C. All are for the bare face, and count from reactants that lie apart, so crowding changes them. A rate is the constant times each reactant's coverage, and a landing's is for one site at its dose's pressure. The bonds and the prefactor are rev-vdW-DF2's, and the prefactor goes with the electronic barrier at 300 °C. The lists of fastest steps rank only scissions, chosen transfers and desorption, and not additions or most other reverse steps, which may be faster.", "cycle": {"simulation": "rev-vdW-DF2's at 375 °C", "outcome": "self-limited growth", "its last cycle's balance for each W atom, to two figures, without traces but with side reactions, which an endless supply of gas can make huge": "1.2 WF6(g) + 44 NH3(g) → W(s) + 0.19 WF5(g) + 64 H2(g) + 22 N2(g) + 6.2 HF(g)", "route": "One closed route along that cycle's net flows, for one unit of W. Others run beside it, so its net reaction needn't be the balance.", "net": {"reaction": "WF6(g) + 2 NH3(g) → W(s) + N2(g) + 6 HF(g)", "electronic energy, and free energy at 200, 300 and 400 °C with each gas at 1 bar, in eV": {"rev-vdW-DF2": [4.44, 1.53, 0.98, 0.42], "r²SCAN+rVV10": [4.92, 2.01, 1.46, 0.9], "optB88-vdW": [4.78, 1.87, 1.32, 0.76], "RPBE": [4.09, 1.18, 0.63, 0.07]}, "agreement": "The functionals agree on the sign at 300 °C, where they differ by up to 0.83 eV, or 76% of its mean size.", "by_other_methods": {"about": "Enthalpy at 298 K, partly from measurement. The gases and the solid's free atoms are in each method, in Gaussians, with rev-vdW-DF2's vibrations. The atoms condense by their elements' measured enthalpies of sublimation (CRC Handbook, 2000), and a compound forms from its elements in rev-vdW-DF2. It has no spin–orbit coupling, whose lowering of a heavy atom would put deposition further downhill. No rate or simulation uses it. Against the tabulated enthalpies of 12 reductions of gaseous halides and oxides by H₂, the mean absolute error was 0.46 eV (20% of the mean size) in ωB97M-V, 0.55 (23%) in ωB97M(2) and 0.35 (15%) in CCSD(T). So ωB97M-V missed our pass mark (0.5 eV and 15%). On the 26 reactions by which the slabs' methods were checked, the mean absolute error was 0.72 eV (21% of the mean size) in ωB97M-V, 0.85 (25%) in ωB97M(2) and 0.32 (9.4%) in CCSD(T). On the 3 that burn ligands, the mean absolute error was 1.68 eV (2.7% of the mean size) in ωB97M-V, 1.68 (2.7%) in ωB97M(2) and 0.32 (2.1%) in CCSD(T) (on the 1 that gave a value). No scored case had Rh or Ir.", "enthalpy_at_25_°C_eV": {"CCSD(T)": 2.73, "ωB97M-V": 2.96, "ωB97M(2)": 3.23}}}, "doses": [{"dose": "WF6", "sum": "WF6(g) → W(s) + 6 F*", "steps": [{"step": "WF6(g) → WF6*", "rev-vdW-DF2": [-1.14, 0.0, 3.7, 3.6, 3.6], "r²SCAN+rVV10": [-1.62, 0.0, 3.7, 3.6, 3.6], "optB88-vdW": [-1.32, 0.0, 3.7, 3.6, 3.6], "RPBE": [-0.17, 0.0, 2.7, 2.5, 2.5]}, {"step": "WF6* → WF5* + F*", "rev-vdW-DF2": [-1.99, 0.0, 13.0, 13.1, 13.1], "r²SCAN+rVV10": [-2.14, 0.0, 13.0, 13.1, 13.1], "optB88-vdW": [-1.86, 0.0, 13.0, 13.1, 13.1], "RPBE": [-1.49, 0.0, 12.4, 12.1, 12.0], "bonds_at_the_saddle": "W–F 2.18 Å", "log10_prefactor": 13.1}, {"step": "WF5* → WF4* + F*", "rev-vdW-DF2": [-0.54, 0.29, 9.2, 9.8, 10.1], "r²SCAN+rVV10": [-0.55, 0.28, 9.3, 9.9, 10.2], "optB88-vdW": [-0.55, 0.28, 9.3, 9.9, 10.2], "RPBE": [-0.55, 0.35, 8.5, 9.2, 9.6], "bonds_at_the_saddle": "W–F 2.09 Å", "log10_prefactor": 12.3}, {"step": "WF4* → WF3* + F*", "rev-vdW-DF2": [-0.26, 0.67, 5.8, 7.1, 7.9], "r²SCAN+rVV10": [-0.26, 0.74, 5.1, 6.5, 7.4], "optB88-vdW": [-0.24, 0.67, 5.8, 7.1, 7.9], "RPBE": [-0.27, 0.73, 5.3, 6.6, 7.5], "bonds_at_the_saddle": "W–F 2.48 Å", "log10_prefactor": 13.0}, {"step": "WF3* → WF2* + F*", "rev-vdW-DF2": [-0.03, 0.67, 6.2, 7.4, 8.3], "r²SCAN+rVV10": [-0.02, 0.72, 5.6, 6.9, 7.9], "optB88-vdW": [-0.03, 0.66, 6.3, 7.5, 8.4], "RPBE": [0.12, 0.59, 7.0, 8.1, 8.8], "bonds_at_the_saddle": "W–F 2.92 Å", "log10_prefactor": 13.3}, {"step": "WF2* → WF* + F*", "rev-vdW-DF2": [0.23, 0.71, 5.9, 7.2, 8.1], "r²SCAN+rVV10": [0.23, 0.79, 5.0, 6.5, 7.5], "optB88-vdW": [0.23, 0.71, 5.9, 7.2, 8.2], "RPBE": [0.08, 0.51, 8.1, 9.0, 9.7], "bonds_at_the_saddle": "W–F 2.59 Å", "log10_prefactor": 13.5}, {"step": "WF* → W* + F*", "rev-vdW-DF2": [0.62, 0.96, 2.4, 4.1, 5.4], "r²SCAN+rVV10": [0.65, 1.06, 1.3, 3.2, 4.6], "optB88-vdW": [0.61, 0.93, 2.6, 4.4, 5.6], "RPBE": [0.86, 1.13, 0.5, 2.6, 4.1], "bonds_at_the_saddle": "W–F 3.23 Å", "log10_prefactor": 12.5}, {"step": "W* → W(s)", "reaction_energy_eV": {"rev-vdW-DF2": -1.3, "r²SCAN+rVV10": -1.36, "optB88-vdW": -1.22, "RPBE": -1.2}}]}, {"dose": "NH3", "sum": "2 NH3(g) + 6 F* → N2(g) + 6 HF(g)", "steps": [{"step": "NH3(g) → NH3*", "times": "2", "rev-vdW-DF2": [-1.21, 0.0, 5.3, 5.2, 5.2], "r²SCAN+rVV10": [-1.33, 0.0, 5.3, 5.2, 5.2], "optB88-vdW": [-1.2, 0.0, 5.3, 5.2, 5.2], "RPBE": [-0.76, 0.0, 5.3, 5.2, 5.2]}, {"step": "NH3* + N* → NH2* + NH*", "times": "2", "rev-vdW-DF2": [-0.66, 0.54, 7.7, 8.4, 8.9], "r²SCAN+rVV10": [-0.66, 0.58, 7.2, 8.0, 8.6], "optB88-vdW": [-0.64, 0.56, 7.4, 8.2, 8.7], "RPBE": [-0.48, 0.65, 6.5, 7.4, 8.1], "bonds_at_the_saddle": "N–H 1.23 Å, N–H 1.42 Å", "log10_prefactor": 13.1}, {"step": "NH2* → NH* + H*", "times": "2", "rev-vdW-DF2": [-0.98, 0.58, 9.0, 9.8, 10.3], "r²SCAN+rVV10": [-1.17, 0.51, 9.7, 10.3, 10.8], "optB88-vdW": [-0.92, 0.66, 8.1, 9.0, 9.7], "RPBE": [-0.89, 0.66, 8.2, 9.1, 9.7], "bonds_at_the_saddle": "N–H 1.23 Å", "log10_prefactor": 14.8}, {"step": "NH* → H* + N*", "times": "4", "rev-vdW-DF2": [-0.22, 1.24, 1.7, 3.7, 5.2], "r²SCAN+rVV10": [-0.34, 1.28, 1.3, 3.4, 4.9], "optB88-vdW": [-0.2, 1.29, 1.2, 3.3, 4.8], "RPBE": [-0.24, 1.24, 1.7, 3.7, 5.2], "bonds_at_the_saddle": "N–H 1.36 Å", "log10_prefactor": 14.7}, {"step": "F* + H* → HF*", "times": "6", "rev-vdW-DF2": [1.61, 1.69, -4.2, -1.1, 1.1], "r²SCAN+rVV10": [1.81, 1.89, -6.3, -2.8, -0.4], "optB88-vdW": [1.64, 1.74, -4.6, -1.5, 0.8], "RPBE": [1.44, 1.58, -3.0, -0.1, 2.0], "bonds_at_the_saddle": "F–H 1.15 Å", "log10_prefactor": 13.8}, {"step": "HF* → HF(g)", "times": "6", "rev-vdW-DF2": [0.31, 0.31, 11.0, 11.5, 11.8], "r²SCAN+rVV10": [0.41, 0.41, 9.9, 10.6, 11.1], "optB88-vdW": [0.31, 0.31, 11.0, 11.5, 11.8], "RPBE": [0.04, 0.04, 13.0, 13.1, 13.1], "log10_prefactor": 14.2}, {"step": "2 N* → N2*", "rev-vdW-DF2": [2.17, 2.52, -13.3, -8.6, -5.3], "r²SCAN+rVV10": [2.31, 2.74, -15.6, -10.6, -7.0], "optB88-vdW": [2.24, 2.54, -13.4, -8.8, -5.5], "RPBE": [2.15, 2.49, -12.9, -8.3, -5.1], "bonds_at_the_saddle": "N–N 1.79 Å", "log10_prefactor": 13.5}, {"step": "N2* → N2(g)", "rev-vdW-DF2": [1.7, 1.7, -1.6, 1.5, 3.6], "r²SCAN+rVV10": [2.02, 2.02, -5.1, -1.4, 1.2], "optB88-vdW": [1.55, 1.55, 0.0, 2.8, 4.8], "RPBE": [0.9, 0.9, 6.9, 8.5, 9.7], "log10_prefactor": 16.4}]}]}, "competing_reactions": {"fastest_steps_of_each_reactant_and_ligand": {"WF6*": [{"step": "WF6* → WF5* + F*", "values": "as above"}, {"step": "WF6* + H* → WF5* + HF*", "note": "Its top isn't a converged saddle, but is held where a learned potential's was. In DFT further bonds parted beyond its top.", "rev-vdW-DF2": [-0.37, 4.4, 5.8, 6.9], "r²SCAN+rVV10": [-0.33, 0.83, 3.8, 5.4, 6.5], "optB88-vdW": [-0.22, 4.4, 5.9, 6.9], "RPBE": [-0.05, 0.65, 5.7, 6.9, 7.8], "log10_prefactor": 12.6}, {"step": "WF6* → WF6(g)", "rev-vdW-DF2": [1.14, 1.14, 3.7, 5.6, 7.0], "r²SCAN+rVV10": [1.62, 1.62, -1.5, 1.4, 3.4], "optB88-vdW": [1.32, 1.32, 1.8, 4.1, 5.7], "RPBE": [0.17, 0.17, 13.0, 13.1, 13.1], "log10_prefactor": 15.7}], "NH3*": [{"step": "NH3* + N* → NH2* + NH*", "values": "as above"}, {"step": "NH3* → NH2* + H*", "rev-vdW-DF2": [-0.87, 0.86, 4.8, 6.1, 7.0], "r²SCAN+rVV10": [-1.01, 0.85, 4.9, 6.1, 7.0], "optB88-vdW": [-0.84, 0.92, 4.1, 5.5, 6.5], "RPBE": [-0.72, 1.0, 3.3, 4.8, 5.9], "bonds_at_the_saddle": "N–H 1.33 Å", "log10_prefactor": 13.6}, {"step": "NH3* → NH3(g)", "rev-vdW-DF2": [1.21, 1.21, 3.5, 5.5, 6.9], "r²SCAN+rVV10": [1.33, 1.33, 2.2, 4.4, 6.0], "optB88-vdW": [1.2, 1.2, 3.6, 5.6, 7.0], "RPBE": [0.76, 0.76, 8.3, 9.5, 10.3], "log10_prefactor": 16.2}]}, "the_precursor_alone": {"about": "One dose and purge of the precursor on the clean face at 400 °C, in rev-vdW-DF2's simulation.", "gases_given_off_less_taken_up_per_nm2": {"WF6(g)": -2.4, "WF5(g)": 0.21}, "left_on_each_nm2": {"F*": 13}, "doubt": "For its gases to leave at 400 °C, the model's crowding has to weaken their binding: WF5's by at least 1.1 eV. On a real face they may stay, or react in another way.", "one_of_its_routes": "WF6(g) → W(s) + 6 F*", "steps": [{"step": "WF6(g) → WF6*", "values": "as above"}, {"step": "WF6* → WF5* + F*", "values": "as above"}, {"step": "WF5* → WF4* + F*", "values": "as above"}, {"step": "WF4* → WF3* + F*", "values": "as above"}, {"step": "WF3* → WF2* + F*", "values": "as above"}, {"step": "WF2* → WF* + F*", "values": "as above"}, {"step": "WF* → W* + F*", "values": "as above"}, {"step": "W* → W(s)", "values": "as above"}]}, "by_thermodynamics": {"about": "Each reactant's most favourable overall reaction by itself or with the film, whatever its rate, among the calculated solids and this network's gases, by rev-vdW-DF2's free energy at 300 °C.", "WF6": "none", "NH3": {"reaction": "2 W(s) + NH3(g) → W2N(s) + 3/2 H2(g)", "electronic energy, and free energy at 200, 300 and 400 °C with each gas at 1 bar, in eV": {"rev-vdW-DF2": [0.04, -0.4, -0.43, -0.46], "r²SCAN+rVV10": [0.22, -0.22, -0.25, -0.29], "optB88-vdW": [-0.04, -0.48, -0.51, -0.54], "RPBE": [0.71, 0.27, 0.24, 0.21]}, "agreement": "The functionals disagree on the sign at 300 °C, where they differ by up to 0.75 eV, or 210% of its mean size."}}, "decomposition_in_the_gas": {"method": "Single points in Gaussian bases in our DFT code, on PBE0-D3(BJ) structures, for the single steps that a search with the learned potential OrbMol-v2 found likeliest. Saddles have transition-state theory's rates, and bonds that break without one a ceiling, from rejoining at every collision. The rates are for 10 Pa of the vapour in 100 Pa of N2, and are forward ones alone, so less is lost where the products rejoin. Surfaces, chains and routes of several steps aren't counted, and can be far faster. Against 5 measured rates of silanes' and aluminium alkyls' eliminations at high pressure, the rates were off by a mean factor of 18.1 in ωB97M-V, 19.8 in PBE0-D3(BJ) and 86.0 in r²SCAN-D4. As free-energy barriers, in ωB97M-V, 8 differences between them of over 0.2 eV (0.68 on average) were 29% off, and 100% had the right sign. So ωB97M-V missed our pass mark (tenfold, with differences under 50% off and 85% right in sign). No transition metal's rate was checked, nor the slowing at low pressure. These rates aren't in the simulation.", "WF6": {"fastest_at_400_°C": "WF6 → WF5 + F", "log10 of a ceiling on the calculated channels' forward rate per second at 200, 300 and 400 °C": {"ωB97M-V": [-33.5, -24.4, -18.0], "PBE0-D3(BJ)": [-33.9, -24.7, -18.2], "r²SCAN-D4": [-38.8, -28.7, -21.6], "ωB97M(2)": [-34.9, -25.5, -18.9], "CCSD(T)": [-35.2, -25.7, -19.1]}}, "NH3": {"fastest_at_400_°C": "NH3 → NH2 + H", "log10 of a ceiling on the calculated channels' forward rate per second at 200, 300 and 400 °C": {"ωB97M-V": [-38.2, -29.6, -23.6], "PBE0-D3(BJ)": [-36.8, -28.6, -22.7], "r²SCAN-D4": [-36.3, -28.1, -22.3], "ωB97M(2)": [-38.4, -29.8, -23.8], "CCSD(T)": [-37.9, -29.4, -23.5]}}}}, "simulated_growth": {"about": "Simulated every 25 °C. Growth is the metal's atoms a nm² in the last cycle, and counts from 0.15. It's unlimited, as in chemical vapour deposition, if it's over 30 or if a dose of the precursor by itself still deposits over a quarter as much after 200 to 1,900 s of it, on the shared steps, which lack any traps or routes that this cycle's add. That deposit may then still be changing, by tenfold or more. What one reactant deposits otherwise is named at about that share, and etching is a net loss of the metal. Such rates assume an endless supply of gas. Self-limited growth needn't be saturated, since the cycle may clear the residues that stop a reactant by itself. A window is where growth is self-limited, the metal's share of the deposit is within 9 at.% of the film's, the precursor doesn't go on depositing with its residues, and no foreign solid is named. One is named only if it's favoured at the end of every dose (in unlimited growth, of the precursor's), among the elements and the incomplete set of compounds, nearly all binary, that were calculated. The face also has to hold over one atom a nm² of each of its foreign elements, even if only in whole ligands, so a solid may be favoured within a window too. Of several, the one that gains most for each of its atoms is named, though another may be more stable. All four functionals put every checked deposition from a halide, a carbonyl or RuO4 too far uphill, by about half of its enthalpy's mean size, so a lack of growth, or etching, may be false even where they agree.", "doubt": "Up to 400 °C the film is etched as WF5 in only some functionals (350 to 400 °C in RPBE), so that may be their error. Near or below the simulated amounts of NH* and N*, DFT's layers rebuild the face or react, so their saturation is unsure, and a real face may go on reacting. Whether rev-vdW-DF2 has a window rests on which adsorbates are assumed to crowd each other.", "rev-vdW-DF2": {"outcomes": {"50 °C": "no growth of W", "75 to 325 °C": "no growth of W, with solid W2N favoured", "350 to 550 °C": "self-limited growth", "575 to 650 °C": "etching"}, "°C": [100, 150, 200, 250, 300, 350, 400], "W in a cycle": [0, 0, 0, 0, 0.041, 0.22, 0.78], "W from the precursor alone": [0, 0, 0, 0.028, 0.01, 0, 0], "at_325_°C_where_the_cycles_give_no_growth": {"left_on_each_nm2": {"F*": 13, "N*": 10}, "most_limiting_step": "F* + H* → HF*, in the dose and purge of NH3. Its barrier on the bare face is 1.69 eV. Made ten times faster both ways, it raises the growth a few cycles later from 0.096 to 0.37, the most of 10 tried that pile up no residue. Over the last 20 of 200 more cycles the mean growth is 0.37 with that haste, and 0.096 without."}}, "r²SCAN+rVV10": {"outcomes": {"50 to 100 °C": "no growth of W", "125 to 350 °C": "no growth of W, with solid W2N favoured", "375 °C": "no growth of W", "400 to 650 °C": "self-limited growth"}, "°C": [100, 150, 200, 250, 300, 350, 400], "W in a cycle": [0, 0, 0, 0, 0.0058, 0.052, 0.24], "W from the precursor alone": [0, 0, 0, 0, 0.016, 0, 0], "at_375_°C_where_the_cycles_give_no_growth": {"left_on_each_nm2": {"F*": 13, "N*": 12}, "most_limiting_step": "F* + H* → HF*, in the dose and purge of NH3. Its barrier on the bare face is 1.89 eV. Made ten times faster both ways, it raises the growth a few cycles later from 0.13 to 0.37, the most of 10 tried that pile up no residue. Over the last 20 of 200 more cycles the mean growth is 0.37 with that haste, and 0.13 without."}}, "optB88-vdW": {"outcomes": {"50 to 75 °C": "no growth of W", "100 to 325 °C": "no growth of W, with solid W2N favoured", "350 to 375 °C": "no growth of W", "400 to 525 °C": "self-limited growth", "550 to 650 °C": "etching"}, "°C": [100, 150, 200, 250, 300, 350, 400], "W in a cycle": [0, 0, 0, 0, 0.005, 0.04, 0.2], "W from the precursor alone": [0, 0, 0, 0.028, 0, 0, 0], "at_375_°C_where_the_cycles_give_no_growth": {"left_on_each_nm2": {"F*": 12, "N*": 8.6}, "most_limiting_step": "F* + H* → HF*, in the dose and purge of NH3. Its barrier on the bare face is 1.74 eV. Made ten times faster both ways, it raises the growth a few cycles later from 0.094 to 0.41, the most of 15 tried that pile up no residue. Over the last 20 of 200 more cycles the mean growth is 0.41 with that haste, and 0.094 without."}}, "RPBE": {"outcomes": {"50 to 325 °C": "no growth of W", "350 to 650 °C": "etching"}, "°C": [100, 150, 200, 250, 300, 350, 400], "W in a cycle": [0, 0, 0, 0, -0.036, -0.24, -1.1], "W from the precursor alone": [0, 0, 0.0093, 0.0079, -0.041, -0.28, -1.3], "at_325_°C_where_the_cycles_give_no_growth": {"left_on_each_nm2": {"F*": 8.9, "N*": 8.0, "WF3*": 0.18}}}, "rev-vdW-DF2, if every adsorbate crowds every other": {"50 to 150 °C": "no growth of W", "175 to 325 °C": "no growth of W, with solid W2N favoured", "350 to 400 °C": "no growth of W", "425 to 525 °C": "self-limited growth", "550 °C": "no growth of W", "575 to 650 °C": "etching"}, "rev-vdW-DF2, if a metal atom can join or leave the film with one halogen, as at a kink": {"50 °C": "no growth of W", "75 to 325 °C": "no growth of W, with solid W2N favoured", "350 to 550 °C": "self-limited growth", "575 to 650 °C": "etching"}}, "one_simulated_cycle": {"about": "Cycle 5 of rev-vdW-DF2's simulation at 375 °C, on each nm². Only the largest amounts are given.", "doses": [{"dose": "WF6", "gases_given_off_less_taken_up": {"WF6(g)": -0.55, "N2(g)": 0.12, "WF5(g)": 0.088}, "left_after_its_purge": {"F*": 13, "N*": 8.4}}, {"dose": "NH3", "gases_given_off_less_taken_up": {"H2(g)": 29, "NH3(g)": -20, "N2(g)": 10, "HF(g)": 2.8}, "left_after_its_purge": {"F*": 10, "N*": 8.6}}]}, "simulated_window_up_to_400_°C": {"rev-vdW-DF2": "350 to 400 °C", "r²SCAN+rVV10": "400 °C", "optB88-vdW": "400 °C", "RPBE": "none", "agreement": "The functionals disagree on whether there is one.", "rev-vdW-DF2, if every adsorbate crowds every other": "none", "rev-vdW-DF2, if a metal atom can join or leave the film with one halogen, as at a kink": "350 to 400 °C", "solids_within_a_cycle": "At 375 °C rev-vdW-DF2 favours solid W2N after NH3, by 0.04 eV an atom. The model keeps such atoms on top, for another dose to remove, so a real film may be less pure, or that solid."}}